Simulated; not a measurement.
{"formula": "Sr2YRuO6", "space_group": "Fm-3m", "property": "relaxed structure and formation energy", "method": {"name": "r²SCAN", "program": "dft", "known_error": "On oxides and halides in our tests, it missed measured formation enthalpies by 0.07 eV per atom and volumes by 1% on average. Its competing phases and elements may have used any of our builds. Put on one zero, their energies agreed within 0.13 meV per atom in nine of ten, but about one magnetic run in fifty ended in another state."}, "notes": ["A learned potential took the relaxation's first steps, and DFT finished it. No distortion of lower symmetry was looked for, except any that an order of spins or orbitals brings, so the crystal may be unstable against one.", "The hull is built from a list of measured and predicted phases of these elements, in the same method. Most of those were relaxed by a learned potential and then loosely by DFT, which in a few left the potential's cell as it was.", "In our tests the cohesive energies of 22 transition metals missed by 0.4 eV per atom on average, and a compound carries its elements' errors in proportion.", "The formation energy is relative to fcc Sr (ferromagnetic in r²SCAN, unlike the real metal; the moments lower that metal by about 8 meV per Sr atom), hcp Y (ferromagnetic in r²SCAN, unlike the real metal; the moments lower that metal by about 40 meV per Y atom), hcp Ru and O₂ molecules.", "Its gap is called direct or indirect in the zone of the magnetic cell, which is twice as large as the crystal's primitive cell and folds its bands.", "The calculation leaves out spin–orbit coupling, which is strong on Ru, and can change or remove the moments, and with them the order and any gap.", "r²SCAN can choose the wrong magnetic order, or give one to a crystal that really has none."], "caution": "Some of these results are doubtful; see the notes after them.", "structure": {"cell": {"a": 8.223}, "sites": [["Sr", "8c", 0.25, 0.25, 0.25], ["Y", "4a", 0, 0, 0], ["Ru", "4b", 0.5, 0.5, 0.5], ["O", "24e", 0.265, 0, 0]], "relaxed_in": "r²SCAN", "before_relaxation": {"source": "a guess, made by putting other elements into a known structure and scaling its cell", "space_group": "Fm-3m", "cell": {"a": 8.281}, "sites": [["Sr", "8c", 0.25, 0.25, 0.25], ["Y", "4a", 0, 0, 0], ["Ru", "4b", 0.5, 0.5, 0.5], ["O", "24e", 0.2657, 0, 0]]}}, "values": {"formation_energy_eV_per_atom": -2.695, "energy_above_hull_meV_per_atom": 38, "cohesive_energy_eV_per_atom": 5.8, "band_gap_eV": 0.84, "gap_is_direct": false, "least_direct_gap_eV": 1.15, "density_g_per_cm3": 5.51, "volume_Å3_per_atom": 13.9, "magnetic_order": "antiferromagnetic", "kind_of_order_is_decided_in_this_method": true, "net_moment_μB_per_formula_unit": 0.0, "dimensions_of_bonding": 3, "is_polar": false, "nearest_neighbours_Å": {"Ru–O": 1.93, "Y–O": 2.18, "Sr–O": 2.91}, "neighbours": {"Sr": "12 O at 2.91 Å [SrO₁₂ cuboctahedron]", "Y": "6 O at 2.18 Å [YO₆ octahedron]", "Ru": "6 O at 1.93 Å [RuO₆ octahedron]", "O": "1 Ru at 1.93 Å, 1 Y at 2.18 Å and 4 Sr at 2.91 Å"}, "shortest_distances_of_other_pairs_Å": {"Sr–Y": 3.56, "Sr–Ru": 3.56}, "lowest_mixture_of_other_formulas": [{"formula": "Sr4Ru2O9", "space_group": "P321", "share_of_atoms": 0.75, "formation_energy_eV_per_atom": -2.319, "structure_is_from": "the Materials Project"}, {"formula": "Y2O3", "space_group": "Ia-3", "share_of_atoms": 0.25, "formation_energy_eV_per_atom": -3.871, "structure_is_from": "the Materials Project"}], "energy_above_that_mixture_meV_per_atom": 13}, "notes_on_the_results": {"notes": ["Through its 12 O, Sr shares faces with 6 Sr, 4 Y and 4 Ru, and corners with 12 Sr. Through its 6 O, Y shares faces with 8 Sr, and corners with 6 Ru. Through its 6 O, Ru shares faces with 8 Sr, and corners with 6 Y.", "The crystal lies 38 meV per atom above another structure of this formula, one from the Materials Project in space group P2_1/c. That structure has a formation energy of −2.733 eV per atom and 13.7 Å³ per atom, and is listed with 20 atoms in its primitive cell. On its own mesh of k-points, that structure's gap is 1.1 eV in r²SCAN (a full calculation may find another magnetic order, and a gap that differs by about 1 eV). The Materials Project or the COD lists a sample in that space group.", "Without a U, the gap in r²SCAN of a compound with moments on an open d shell can be several times too narrow."]}, "run_times": {"relaxation_and_ground_state": ["The learned potential PET-MAD, first guess at the structure, which DFT may not use (10 atoms): 16 s on 4 vCPUs (AMD EPYC).", "r²SCAN single point, 9 runs: from 5 s (10 atoms, 5×5×5 k-mesh, light settings) to 15 s (20 atoms, 64 k-points, spin-polarised, light settings) on 4 vCPUs (AMD EPYC), summing to 88 s.", "r²SCAN single point (20 atoms, 150 k-points, spin-polarised): 15 s on 16 vCPUs (AMD EPYC).", "r²SCAN relaxation (10 atoms, 5×5×5 k-mesh, spin-polarised, 5 steps): 11 s on 4 vCPUs (AMD EPYC).", "r²SCAN relaxation (20 atoms, 150 k-points, spin-polarised, 4 steps): 14 s on 16 vCPUs (AMD EPYC).", "r²SCAN single point with band energies, 2 runs (20 atoms, 150 k-points, spin-polarised): 12 s (bands at 12 k-points) and 24 s (bands at 68 k-points) on 16 vCPUs (AMD EPYC).", "Together these used 25 vCPU-minutes."]}}